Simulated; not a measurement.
{"material": "Tl(0001) on ZrO₂(210) (polar orthorhombic hafnia structure)", "family": "metal films on oxides and halides", "design": {"metal": "Tl(0001)", "substrate": "o-ZrO2(210)"}, "interface": "Tl(0001) on ZrO₂(210) (polar orthorhombic hafnia structure)", "metal_structure": "hcp", "model": "A clean film on a clean face, at 0 K. It is strained to a common cell with at least six of its atoms to a layer, and never to a smaller one or a multiple of that, even where the two lattices match, so it usually meets the face at many different sites. The work of adhesion is the work to part them, or twice the metal's surface energy if that is less. The contact angle follows from it by the Young–Dupré equation.", "method": "r²SCAN+rVV10 with PAW at 450 eV, in the DFT code. The learned potential PET-MAD searched for the face's reconstruction and the film's placing, and DFT relaxed the lowest that it found, with the ceramic's lower half held and the film's outer layers rigid. There is no dipole correction. Each material's crystal and surface energy, and an insulator's band edges, were calculated once beforehand, and aren't among this design's timed runs.", "check_against_measurements": {"summary": "The work of adhesion was compared with published wetting, mostly read at second hand (Harding 1970, Ogino 1973, Li 1992, Gladkikh 2015, and others). Nearly all is of liquid drops, whose works were divided by 0.78, the median ratio of the liquids' measured tensions to the calculated surface energies. On 46 pairs, changes were 0.73 J/m² off, against 0.84 for predicting none, but changes of substrate alone were no better than predicting none, and Fe, Co and Ni on silica came out about 1 J/m² too low. So the least change is supported only for a change of metal. A single contact angle, fitted to all pairs, does better, at 0.60. Pairs that reacted in the laboratory were left out, though some are allowed here, such as Ti on MgO. The angle was not scored, and the height and the barrier are unchecked. Three pairs that were found later, on Y₂O₃ and BaTiO₃, were missed by 0.4 to 0.6 J/m², and leave those figures nearly as they are. Only 16 of the listed crystals were compared, so the rest are unchecked, as are films of Sb, Bi and compounds.", "properties": {"work of adhesion": {"bar": "missed, with an error in a change of 0.73 J/m² where at most 0.45 was allowed, and 73% of signs right where 80% were needed", "least_change_taken_as_resolved": "0.8 J/m²"}}, "failed": {"a work of adhesion's change between two substrates": "an error in a change of 0.68 J/m², against a bar of 0.45 and 0.60 for predicting no change"}}, "known_limit": "The work to part is the strained film's, while the metal's surface energy is the unstrained one. The contact angle, the cap on the work of adhesion and any interface energy therefore mix the two, and may be biased where the strain changes the film's area by over 5%, as it does in this cell. The size of that bias wasn't calculated.", "work_of_adhesion_J_per_m2": 0.63, "work_to_part_J_per_m2": 0.63, "work_to_part_before_sides_relax_J_per_m2": 0.74, "work_to_part_by_PET_MAD_J_per_m2": 0.45, "given_back_as_sides_relax_J_per_m2": {"film": 0.04, "ceramic": 0.06}, "contact_angle_degrees": 70, "metal_surface_energy_J_per_m2": 0.47, "ceramic_surface_energy_mean_of_both_faces_J_per_m2": 1.75, "first_layer_above_highest_ceramic_atom_angstrom": 2.25, "first_layer_to_nearest_ceramic_atom": {"Tl–O": {"least_angstrom": 2.63, "mean_angstrom": 3.0, "film_atoms": 12, "film_atoms_near_the_least": 7, "near_means_within_angstrom": 0.35}, "Tl–Zr": {"least_angstrom": 3.25, "mean_angstrom": 3.61, "film_atoms": 12, "film_atoms_near_the_least": 5, "near_means_within_angstrom": 0.35}}, "in_the_top_angstrom_of_a_cell_of_the_bare_face": "4 O and 2 Zr", "area_angstrom2": 116.1, "film_principal_strains": [-0.0285, -0.0557], "angle_as_laid_between_film_shortest_in_plane_bond_and_face_shortest_repeat_degrees": 0.0, "k_mesh": [3, 2, 1], "electron_barrier_with_HSE06_edges_eV": 1.66, "ceramic_HSE06_gap_on_its_mesh_eV": 5.52, "barrier_range_over_the_middle_atoms_eV": 0.76, "barrier_definition": "The bulk's HSE06 conduction edge, lined up on the electrostatic potential at the slab's middle atoms, less the slab's r²SCAN+rVV10 Fermi level. The range is the span of those atoms' line-ups. That span is between single sites of a thin, relaxed slab, and isn't the mean's error. In 173 test designs the innermost atoms alone moved the mean by at most about 0.25 eV.", "bulk_HSE06_and_r2SCAN_edges_seconds_on_16_CPUs": 137, "crystals": ["ZrO₂ is indexed in Pca21, with a = 5.271 Å, b = 5.061 Å, c = 5.084 Å, as DFT relaxed it. It started from the Materials Project's entry mp-556605, which PET-MAD relaxed first."], "structure_relaxed_by_PET_MAD": {"cell_angstrom": [[0.0, 10.169, 0.0], [-11.413, 0.0, 0.0], [0.0, 0.0, 30.926]], "elements": ["O", "O", "Zr", "Zr", "Zr", "Zr", "O", "O", "O", "O", "O", "O", "O", "O", "O", "O", "O", "O", "Zr", "Zr", "Zr", "Zr", "O", "O", "O", "O", "Zr", "Zr", "Zr", "Zr", "O", "O", "O", "O", "O", "O", "O", "O", "O", "O", "O", "O", "Zr", "Zr", "Zr", "Zr", "O", "O", "O", "O", "Zr", "Zr", "Zr", "Zr", "O", "O", "O", "O", "O", "O", "O", "O", "O", "O", "O", "O", "Zr", "Zr", "Zr", "Zr", "O", "O", "O", "O", "Zr", "Zr", "Zr", "Zr", "O", "O", "O", "O", "O", "O", "O", "O", "O", "O", "O", "O", "Zr", "Zr", "Zr", "Zr", "O", "O", "Tl", "Tl", "Tl", "Tl", "Tl", "Tl", "Tl", "Tl", "Tl", "Tl", "Tl", "Tl", "Tl", "Tl", "Tl", "Tl", "Tl", "Tl", "Tl", "Tl", "Tl", "Tl", "Tl", "Tl", "Tl", "Tl", "Tl", "Tl", "Tl", "Tl", "Tl", "Tl", "Tl", "Tl", "Tl", "Tl", "Tl", "Tl", "Tl", "Tl", "Tl", "Tl", "Tl", "Tl", "Tl", "Tl", "Tl", "Tl"], "positions_angstrom": [[-1.14, 0.905, 5.537], [-1.14, 5.989, 5.537], [-11.19, 2.089, 6.309], [-11.19, 7.173, 6.309], [-5.427, 0.148, 6.143], [-5.427, 5.232, 6.143], [-6.975, 1.186, 5.5], [-6.975, 6.27, 5.5], [-3.834, 1.357, 6.306], [-3.834, 6.442, 6.306], [-3.708, 3.948, 6.546], [-3.708, 9.032, 6.546], [-9.582, 0.937, 6.485], [-9.582, 6.022, 6.485], [-9.53, 3.463, 6.622], [-9.53, 8.547, 6.622], [-6.193, 3.498, 6.89], [-6.193, 8.583, 6.89], [-7.883, 2.297, 6.917], [-7.883, 7.381, 6.917], [-2.206, 0.11, 7.046], [-2.206, 5.194, 7.046], [-0.918, 3.475, 7.254], [-0.918, 8.559, 7.254], [-5.745, 0.954, 7.963], [-5.745, 6.038, 7.963], [-4.341, 2.63, 7.973], [-4.341, 7.714, 7.973], [-9.827, 10.003, 8.22], [-9.827, 4.919, 8.22], [-0.275, 0.998, 8.043], [-0.275, 6.083, 8.043], [-8.247, 1.211, 8.626], [-8.247, 6.296, 8.626], [-8.144, 3.771, 8.846], [-8.144, 8.855, 8.846], [-2.832, 1.285, 8.72], [-2.832, 6.37, 8.72], [-2.765, 3.809, 9.026], [-2.765, 8.893, 9.026], [-10.61, 3.28, 9.332], [-10.61, 8.365, 9.332], [-1.084, 2.549, 9.271], [-1.084, 7.633, 9.271], [-6.64, 0.007, 9.559], [-6.64, 5.091, 9.559], [-5.507, 3.253, 9.575], [-5.507, 8.337, 9.575], [-10.094, 0.757, 10.319], [-10.094, 5.841, 10.329], [-8.909, 2.493, 10.339], [-8.91, 7.576, 10.336], [-2.996, 0.061, 10.592], [-3.001, 5.145, 10.585], [-4.901, 0.759, 10.584], [-4.904, 5.844, 10.591], [-1.348, 1.308, 10.919], [-1.36, 6.394, 10.918], [-1.268, 3.867, 11.18], [-1.262, 8.948, 11.187], [-7.381, 1.205, 11.088], [-7.385, 6.286, 11.094], [-7.268, 3.729, 11.282], [-7.282, 8.814, 11.29], [-3.812, 3.564, 11.864], [-3.808, 8.65, 11.863], [-5.648, 2.417, 11.658], [-5.651, 7.513, 11.662], [-11.159, 0.084, 11.943], [-11.166, 5.159, 11.953], [-9.784, 3.487, 11.956], [-9.809, 8.558, 11.953], [-3.184, 0.952, 12.673], [-3.189, 6.043, 12.68], [-1.905, 2.664, 12.809], [-1.914, 7.74, 12.799], [-7.608, 9.96, 12.94], [-7.611, 4.876, 12.92], [-9.341, 0.945, 13.019], [-9.33, 6.02, 13.055], [-5.986, 0.975, 13.291], [-5.993, 6.053, 13.299], [-5.923, 3.529, 13.43], [-5.91, 8.619, 13.421], [-0.415, 1.394, 13.383], [-0.406, 6.5, 13.36], [-0.281, 3.884, 13.623], [-0.282, 8.984, 13.646], [-8.481, 3.703, 14.379], [-8.488, 8.806, 14.374], [-10.111, 2.654, 13.822], [-10.081, 7.741, 13.817], [-4.334, 9.802, 13.665], [-4.32, 4.7, 13.654], [-2.94, 3.431, 14.367], [-2.926, 8.533, 14.376], [-12.298, 6.391, 16.652], [-15.103, 8.073, 16.944], [-6.564, 6.533, 16.295], [-9.515, 8.161, 17.114], [-12.329, 9.854, 15.959], [-15.115, 11.576, 16.655], [-6.591, 9.776, 16.772], [-9.471, 11.468, 16.937], [-12.297, 3.141, 16.693], [-15.234, 4.747, 16.977], [-6.648, 2.964, 16.127], [-9.342, 4.809, 16.888], [-11.545, 4.75, 19.777], [-14.401, 6.389, 19.875], [-5.906, 4.744, 19.63], [-8.694, 6.458, 19.867], [-11.629, 8.155, 19.752], [-14.441, 9.853, 19.725], [-5.86, 8.1, 19.777], [-8.665, 9.852, 19.834], [-11.568, 11.49, 19.684], [-14.388, 3.031, 19.707], [-5.834, 11.56, 19.666], [-8.704, 3.035, 19.755], [-12.38, 6.44, 22.668], [-15.234, 8.135, 22.668], [-6.674, 6.44, 22.668], [-9.527, 8.135, 22.668], [-12.38, 9.83, 22.668], [-15.234, 11.524, 22.668], [-6.674, 9.83, 22.668], [-9.527, 11.524, 22.668], [-12.38, 3.051, 22.668], [-15.234, 4.745, 22.668], [-6.674, 3.051, 22.668], [-9.527, 4.745, 22.668], [-11.429, 4.745, 25.426], [-14.283, 6.44, 25.426], [-5.723, 4.745, 25.426], [-8.576, 6.44, 25.426], [-11.429, 8.135, 25.426], [-14.283, 9.83, 25.426], [-5.723, 8.135, 25.426], [-8.576, 9.83, 25.426], [-11.429, 11.524, 25.426], [-14.283, 3.05, 25.426], [-5.723, 11.524, 25.426], [-8.576, 3.05, 25.426]]}, "structure_relaxed_by_DFT": {"cell_angstrom": [[0.0, 10.169, 0.0], [-11.413, 0.0, 0.0], [0.0, 0.0, 30.926]], "elements": ["O", "O", "Zr", "Zr", "Zr", "Zr", "O", "O", "O", "O", "O", "O", "O", "O", "O", "O", "O", "O", "Zr", "Zr", "Zr", "Zr", "O", "O", "O", "O", "Zr", "Zr", "Zr", "Zr", "O", "O", "O", "O", "O", "O", "O", "O", "O", "O", "O", "O", "Zr", "Zr", "Zr", "Zr", "O", "O", "O", "O", "Zr", "Zr", "Zr", "Zr", "O", "O", "O", "O", "O", "O", "O", "O", "O", "O", "O", "O", "Zr", "Zr", "Zr", "Zr", "O", "O", "O", "O", "Zr", "Zr", "Zr", "Zr", "O", "O", "O", "O", "O", "O", "O", "O", "O", "O", "O", "O", "Zr", "Zr", "Zr", "Zr", "O", "O", "Tl", "Tl", "Tl", "Tl", "Tl", "Tl", "Tl", "Tl", "Tl", "Tl", "Tl", "Tl", "Tl", "Tl", "Tl", "Tl", "Tl", "Tl", "Tl", "Tl", "Tl", "Tl", "Tl", "Tl", "Tl", "Tl", "Tl", "Tl", "Tl", "Tl", "Tl", "Tl", "Tl", "Tl", "Tl", "Tl", "Tl", "Tl", "Tl", "Tl", "Tl", "Tl", "Tl", "Tl", "Tl", "Tl", "Tl", "Tl"], "positions_angstrom": [[-1.14, 0.905, 5.537], [-1.14, 5.989, 5.537], [-11.19, 2.089, 6.309], [-11.19, 7.173, 6.309], [-5.427, 0.148, 6.143], [-5.427, 5.232, 6.143], [-6.975, 1.186, 5.5], [-6.975, 6.27, 5.5], [-3.834, 1.357, 6.306], [-3.834, 6.442, 6.306], [-3.708, 3.948, 6.546], [-3.708, 9.032, 6.546], [-9.582, 0.937, 6.485], [-9.582, 6.022, 6.485], [-9.53, 3.463, 6.622], [-9.53, 8.547, 6.622], [-6.193, 3.498, 6.89], [-6.193, 8.583, 6.89], [-7.883, 2.297, 6.917], [-7.883, 7.381, 6.917], [-2.206, 0.11, 7.046], [-2.206, 5.194, 7.046], [-0.918, 3.475, 7.254], [-0.918, 8.559, 7.254], [-5.745, 0.954, 7.963], [-5.745, 6.038, 7.963], [-4.341, 2.63, 7.973], [-4.341, 7.714, 7.973], [-9.827, 10.003, 8.22], [-9.827, 4.919, 8.22], [-0.275, 0.998, 8.043], [-0.275, 6.083, 8.043], [-8.247, 1.211, 8.626], [-8.247, 6.296, 8.626], [-8.144, 3.771, 8.846], [-8.144, 8.855, 8.846], [-2.832, 1.285, 8.72], [-2.832, 6.37, 8.72], [-2.765, 3.809, 9.026], [-2.765, 8.893, 9.026], [-10.61, 3.28, 9.332], [-10.61, 8.365, 9.332], [-1.084, 2.549, 9.271], [-1.084, 7.633, 9.271], [-6.64, 0.007, 9.559], [-6.64, 5.091, 9.559], [-5.507, 3.253, 9.575], [-5.507, 8.337, 9.575], [-10.093, 0.749, 10.298], [-10.093, 5.834, 10.302], [-8.909, 2.488, 10.354], [-8.91, 7.572, 10.353], [-2.996, 0.056, 10.61], [-2.998, 5.141, 10.606], [-4.9, 0.758, 10.559], [-4.902, 5.844, 10.568], [-1.342, 1.301, 10.903], [-1.351, 6.388, 10.902], [-1.259, 3.859, 11.166], [-1.258, 8.941, 11.176], [-7.378, 1.21, 11.07], [-7.382, 6.292, 11.076], [-7.257, 3.734, 11.278], [-7.265, 8.82, 11.289], [-3.809, 3.562, 11.852], [-3.81, 8.648, 11.853], [-5.644, 2.408, 11.672], [-5.645, 7.504, 11.676], [-11.152, 0.069, 11.946], [-11.157, 5.15, 11.953], [-9.766, 3.487, 11.956], [-9.79, 8.558, 11.953], [-3.195, 0.948, 12.645], [-3.193, 6.031, 12.658], [-1.901, 2.651, 12.802], [-1.913, 7.733, 12.804], [-7.612, 9.944, 12.955], [-7.619, 4.855, 12.933], [-9.336, 0.949, 12.989], [-9.333, 6.029, 13.009], [-5.977, 0.961, 13.257], [-5.982, 6.043, 13.264], [-5.917, 3.521, 13.43], [-5.904, 8.604, 13.438], [-0.41, 1.384, 13.365], [-0.407, 6.483, 13.353], [-0.271, 3.879, 13.602], [-0.274, 8.975, 13.627], [-8.499, 3.719, 14.367], [-8.492, 8.798, 14.361], [-10.112, 2.64, 13.836], [-10.096, 7.726, 13.832], [-4.334, 9.798, 13.681], [-4.323, 4.691, 13.67], [-2.934, 3.398, 14.345], [-2.927, 8.514, 14.348], [-12.134, 6.399, 16.568], [-14.908, 8.171, 16.893], [-6.426, 6.713, 16.109], [-9.31, 8.263, 16.999], [-12.197, 9.922, 16.1], [-14.965, 11.758, 16.387], [-6.357, 9.935, 16.879], [-9.322, 11.492, 16.81], [-12.128, 3.179, 16.761], [-15.092, 4.874, 16.854], [-6.526, 3.048, 16.352], [-9.176, 4.878, 16.75], [-11.724, 4.757, 19.695], [-14.571, 6.393, 19.767], [-6.092, 4.798, 19.348], [-8.876, 6.477, 19.758], [-11.794, 8.148, 19.506], [-14.592, 9.894, 19.649], [-6.02, 8.107, 19.645], [-8.827, 9.891, 19.753], [-11.724, 11.484, 19.558], [-14.578, 3.04, 19.533], [-6.003, 11.615, 19.687], [-8.877, 3.067, 19.628], [-12.368, 6.434, 22.466], [-15.221, 8.129, 22.466], [-6.662, 6.434, 22.466], [-9.515, 8.129, 22.466], [-12.368, 9.824, 22.466], [-15.221, 11.518, 22.466], [-6.662, 9.824, 22.466], [-9.515, 11.518, 22.466], [-12.368, 3.044, 22.466], [-15.221, 4.739, 22.466], [-6.662, 3.044, 22.466], [-9.515, 4.739, 22.466], [-11.417, 4.739, 25.225], [-14.27, 6.434, 25.225], [-5.711, 4.739, 25.225], [-8.564, 6.434, 25.225], [-11.417, 8.129, 25.225], [-14.27, 9.824, 25.225], [-5.711, 8.129, 25.225], [-8.564, 9.824, 25.225], [-11.417, 11.518, 25.225], [-14.27, 3.044, 25.225], [-5.711, 11.518, 25.225], [-8.564, 3.044, 25.225]]}, "run_times": ["search of a film's placings with PET-MAD (144 atoms): 125 s on 16 vCPUs (AMD EPYC).", "r²SCAN+rVV10 relaxation of a slab, 5 runs (48 to 144 atoms): 40 to 479 s each on 16 vCPUs (AMD EPYC).", "r²SCAN+rVV10 levels of a slab (144 atoms): 79 s on 16 vCPUs (AMD EPYC)."]}